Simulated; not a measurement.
{"subject": "Zn₂SnO₄ with Mo on 6.25% of the Zn sites (1.5×10²¹ cm⁻³)", "series": ["Dopants on 6.25% of the Zn sites of Zn₂SnO₄ (1.5×10²¹ cm⁻³)", "Mo on Zn in Zn₂SnO₄"], "host": {"name": "Zn₂SnO₄", "space_group": "P4_122", "conventional_vectors_ang": {"a": [6.133, 0.0, 0.0], "b": [0.0, 6.133, 0.0], "c": [0.0, 0.0, 8.615]}, "about": "Its lattice was relaxed beforehand in our DFT code, with r²SCAN. It's an inverse spinel with its octahedral Zn and Sn ordered.", "conduction_edge_at": "Γ", "valence_edge_at": "0.56 of the way from Γ to Z"}, "cell": {"about": "One neutral dopant in a periodic cell with the undoped lattice, so the dopants form an ordered array, all of them substitutional, with no pairs, clusters or compensating defects. It doesn't show whether so much can be dissolved, or how much of it would be active in a real sample. In particular, one neutral dopant can't form a negative DX centre by taking another's electron.", "formula": "Zn15Sn8O32Mo", "nearest_dopants_apart_ang": 8.7, "vectors_ang": [[6.133, 6.133, 0.0], [-6.133, 6.133, 0.0], [0.0, 6.133, 8.615]]}, "structure": {"method": "r²SCAN in VASP 6.6.1 (our patched build), on a k-mesh of 3×3×3, through Γ, with our own optimiser. PBEsol first relaxed 9 starts with no symmetry in a cell of 56 atoms: the dopant on each of the 2 distinct sites, and on the best one or two, with its neighbours moved out or in, with a bond broken in either of two ways, and shaken. r²SCAN then relaxed the lowest few there, each with the symmetry that it nearly had, and the best once more with no symmetry and a bond stretched. That search was repeated in a cell of 28 atoms, where free electrons cost more, and its best form, if new, was tried too. A form with less symmetry is taken only if it's lower by about 0.03 eV. In r²SCAN, a dopant whose valence differs from the replaced atom's began with a moment, and unless one is given lost it, or was lower without it. A hybrid's own relaxation, which wasn't run, might trap a carrier that this leaves free.", "known_error": "The search can miss a lower form for a dopant with two or more spare electrons. ", "site": "Zn 4a, beside 6 O", "point_group": "2", "keeps_the_site's_symmetry": true, "dopant's_move_ang": 0.07, "bonds_ang": ["O 2.093", "O 2.093", "O 2.118", "O 2.118", "O 2.143", "O 2.143"], "moment_bohr_magnetons": 3.0, "the_replaced_atom's_bonds_ang": ["O 2.049", "O 2.049", "O 2.109", "O 2.109", "O 2.211", "O 2.211"], "atoms_near_the_dopant_ang": ["Mo 0.000 0.000 0.000", "O -1.569 -1.383 0.050", "O 1.569 -1.383 -0.050", "O 0.068 0.110 -2.114", "O -0.068 0.110 2.114", "O 1.570 1.456 -0.087", "O -1.570 1.456 0.088", "Zn -1.428 -1.460 2.191", "Zn 1.428 -1.460 -2.191", "Sn 1.468 1.630 -2.198", "Sn -1.468 1.630 2.198", "Sn 3.123 -0.030 -0.014", "Sn -3.123 -0.030 0.014", "Zn -1.546 -3.018 -1.097", "Zn 1.546 -3.018 1.097", "O -2.928 0.115 2.079", "O 2.928 0.115 -2.079", "Zn 1.585 0.115 3.243", "Zn -1.585 0.115 -3.243", "Zn -1.548 3.126 -1.101", "Zn 1.548 3.126 1.101", "O -0.072 -2.991 2.205", "O 0.072 -2.991 -2.205", "O -0.066 3.103 2.216", "O 0.066 3.103 -2.216", "O 3.210 0.125 2.059", "O -3.210 0.126 -2.059"]}, "lattice_strain": {"method": "r²SCAN in VASP 6.6.1 (our patched build): the doped cell's stress, less the undoped cell's and corrected for the plane waves' cutoff and the forces left on its atoms, over the host's stiffness. This is the strain that would free the cell, to first order, averaged over the dopant's orientations. It includes the free carriers' own effect. The bands below are at the undoped lattice, and the gap's further change is the undoped host's under this strain, in r²SCAN.", "known_error": "Against measured lattices, for 17 dopants in Si, Ge, diamond, GaAs, GaSb and two oxides, the median error in the strain over the dopants' density was 0.25 Å³, or 9%, with every sign right, which passed our check. In those oxides, Nb's in SrTiO₃ was 1% too large, and Sn's in In₂O₃ 37% too small. It has no layered host.", "mean_linear_strain_percent": 0.524, "by_axis_percent": {"across c": 0.492, "along c": 0.587}, "linear_strain_over_the_dopants'_density_ang3": 3.39, "gap's_further_change_eV": -0.067}, "bands": {"method": "Each method is a self-consistent run in VASP 6.6.1 (our patched build) on the structure above, with a Gaussian smearing of 0.08 eV and no spin–orbit coupling. Our own script unfolds its orbitals by projecting them on the host's Bloch states. A doped cell's band edge is where most of the weight of the host's edge state has gone, so the dopant's own states may lie in the gap beyond it. Where the dopant splits degenerate states, an edge or valley is the mean of those that fold onto one k-point of the cell. Changes are from the same cell with no dopant, and an edge's own shift is against the mean potential at the cores of the host's atoms beyond the dopant's neighbours. A share on an atom is that of the weight within all the atoms' spheres. Carriers count as free where over half of their orbital (or 35%, if that gives a whole number of them) lies on the host's few states nearest the edge, or nearly all on its nearest dozen, and the edge itself holds some. Two filled orbitals that share one such state evenly count as one. The plane waves reach 430 eV, with the PAW files Mo_sv, O_GW, Sn_d and Zn_GW. The undoped host's Fermi surface for that many carriers comes from fine k-meshes of its primitive cell, in the same method, at 0 K, and gives the rigid bands' values. The unfolded band's shift and slope at one pair of k-points then give the values with the dopant, and those with the same carriers in a uniform background in its place. Those points lie away from the array's Bragg planes, on HSE06's surface for the nearest of 0.5, 1, 2 or 3 carriers in the cell. An ordered array also slows an orbital just by mixing in the host's states that it folds nearby, as a random alloy wouldn't. So the slope is divided by that which the same mixture of up to 14 of the nearest would have in the rigid bands. The Fermi level and the edges keep the array's repulsion between those states, except among nearly level ones, whose mean is taken. The optical mass is ne²/ε₀ωp², with ωp unscreened, so a measured plasma edge lies lower by about √ε∞. It has no enhancement by phonons. None of these functionals has the carriers' dynamical screening, which narrows a real doped crystal's gap, and only the hybrid has part of their exchange. The absorption edge is the lowest vertical transition that the carriers don't block, whether or not it's allowed, with no excitons or band tails. The band that holds no carriers is taken to shift as its edge does. The array folds host states near the conduction edge onto each other, and the dopant's self-consistent potential mixes them. The scattering potential is the root-mean-square matrix element between those that first become nearly level, about 1.69 eV from the edge and 0.81 Å⁻¹ apart, times the cell's volume. Where a second band is nearly level at the same wavevector, the mean includes the element with it too, which may be zero by symmetry. In the Born approximation the rate of scattering between them goes as its square. It isn't a mobility, and says nothing of scattering between other states. It's left out where the dopant mixes them strongly with further levels. Levels are from the doped cell's valence edge, and their ranges are over the k-points that were run. The dopant's own are the states with over a quarter of their weight on it, within the energies that were looked at.", "known_error": "The masses missed our check against measured plasma energies: for 10 pairs of host and dopant, HSE06's median error was 32%, and the meta-GGAs' 19 to 34%. In HSE06, Mo in In₂O₃ got no mass, and counts as a miss. P in Ge was within 1%, Sn in In₂O₃ about 10% too light, C in GaAs 45% too heavy, and Nb in SrTiO₃ 65% too light. Two labs' masses for Al in ZnO themselves differ by a factor of 1.8. The rise of the absorption edge, or of the Fermi level over the valence edge, missed our check: for 10 donors in oxides and GaN, HSE06's was always above the measured one, by a median of 0.24 eV, or 82%, and the meta-GGAs' by 0.23 to 0.29 eV. It had the right order in 39 of the 41 pairs of one lab's samples that differ by over 0.05 eV. The gap's narrowing by carriers missed our check: for Si in β-Ga₂O₃ and Zn in GaAs, HSE06 gave only about 12% of that inferred from measurements, and the meta-GGAs about 5%. Which of a dopant's carriers are bound, and its own levels, weren't checked against measurements, and one dopant in a cell can't be a mixture of charge states. Mo on 6.25% of In₂O₃'s In sites has no free electrons here in HSE06, though measured Mo-doped films have 2 to 5×10²⁰ cm⁻³. In our tests on F in ZnO and Al in Si, a cutoff of 620 eV with finer grids moved the meta-GGAs' change of gap, Fermi level and mass by at most 1%. For Al in 54 atoms of Si, a finer k-mesh moved HSE06's by 3%, 1% and under 1%. The array's shape matters. For 147 dopants in two shapes of cell, scaled to one concentration, r²SCAN's change of gap differed by a median of 0.012 eV (28% of it), and for one in ten by over 0.04 eV, or more than its own size. Between two shapes of cell, for 120 donors and acceptors in r²SCAN, the dopant's effect on the Fermi level differed by a median of 0.006 eV (2% of its depth), and for one in ten by over 0.04 eV (9%). Its effect on the mass differed by under 4% of the mass for nine in ten. ", "HSE06, a screened hybrid": {"k_mesh": "2×2×2, shifted off Γ", "spin": "It was started with a moment, and the array's moments are all parallel. An edge's level is the two spins' mean.", "outcome": "Each dopant gives 1 free electron to the host's conduction band, or 1.5×10²¹ cm⁻³.", "moment_bohr_magnetons": {"cell": 3.24, "in_the_dopant's_sphere": 2.54, "in_its_neighbours'": 0.11}, "undoped_gap_eV": 3.226, "gap_change_eV": -0.061, "conduction_edge": {"shift_eV": -0.156, "weight_kept_percent": 98, "on_the_dopant_percent": 1.3, "minority_spin_over_majority_eV": 0.087}, "valence_edge": {"shift_eV": -0.095, "weight_kept_percent": 83, "on_the_dopant_percent": 0.4, "split_in_the_majority_spin_between": [{"shift_eV": -0.457, "weight_percent": 10}, {"shift_eV": -0.094, "weight_percent": 43}, {"shift_eV": 0.009, "weight_percent": 25}], "minority_spin_over_majority_eV": 0.032}, "free_electrons": {"with_the_dopant": {"fermi_level_above_the_conduction_edge_eV": 1.39, "fermi_level_above_the_valence_edge_eV": 4.554, "absorption_edge's_rise_eV": 1.311, "optical_mass_in_electron_masses": 0.454, "unscreened_plasma_energy_eV": 2.16}, "undoped_in_a_uniform_background": {"gap_change_eV": -0.165, "fermi_level_above_the_conduction_edge_eV": 1.439, "absorption_edge's_rise_eV": 1.273, "optical_mass_in_electron_masses": 0.436, "unscreened_plasma_energy_eV": 2.21}, "undoped_with_rigid_bands": {"fermi_level_above_the_conduction_edge_eV": 1.385, "absorption_edge's_rise_eV": 1.383, "optical_mass_in_electron_masses": 0.45, "optical_mass_by_axis": {"across c": 0.456, "along c": 0.439}, "unscreened_plasma_energy_eV": 2.17, "states_at_the_fermi_level_per_eV_cm3": 2.2e+21}}, "band_at_the_fermi_surface": {"slope_over_the_undoped_band's": 0.99, "with_only_the_seven_nearest_put_down_to_the_array": 0.99, "with_the_array's_own_slowing": 0.99, "weight_kept_percent": 97, "on_the_dopant_percent": 1.7, "mostly_in_its_shell": "d", "on_the_replaced_atom_when_undoped_percent": 1.1}, "scattering_potential_for_electrons_eV_ang3": 12.0, "impurity_bands_in_the_gap": [{"spin": "majority", "range_at_its_few_k_points_eV": [1.85, 2.14], "on_the_dopant_percent": 78, "on_its_neighbours_percent": 14, "can_hold_electrons": 3}], "dopant's_own_levels": [{"shell": "d", "lies": "in the gap", "spin": "majority", "mean_eV": 2.02, "range_eV": [1.85, 2.14], "filled_percent": 100, "on_the_dopant_percent": 78}, {"shell": "d", "lies": "in the conduction band", "spin": "minority", "mean_eV": 6.26, "range_eV": [6.06, 6.47], "filled_percent": 0, "on_the_dopant_percent": 67}], "energies_looked_at_eV": [-1.0, 6.7], "notes": ["Its k-mesh is too coarse to give a wide band's mean level or filling, and may part one such band into several entries."]}, "r²SCAN, a meta-GGA": {"k_mesh": "4×4×4, shifted off Γ", "spin": "It was started with a moment, and the array's moments are all parallel. An edge's level is the two spins' mean.", "outcome": "Each dopant gives 1 free electron to the host's conduction band, or 1.5×10²¹ cm⁻³.", "moment_bohr_magnetons": {"cell": 3.01, "in_the_dopant's_sphere": 2.5, "in_its_neighbours'": 0.13}, "undoped_gap_eV": 2.006, "gap_change_eV": 0.091, "conduction_edge": {"shift_eV": -0.002, "weight_kept_percent": 92, "on_the_dopant_percent": 4.8, "minority_spin_over_majority_eV": 0.008}, "valence_edge": {"shift_eV": -0.093, "weight_kept_percent": 84, "on_the_dopant_percent": 0.4, "split_in_the_majority_spin_between": [{"shift_eV": -0.45, "weight_percent": 10}, {"shift_eV": -0.09, "weight_percent": 43}, {"shift_eV": 0.011, "weight_percent": 28}], "minority_spin_over_majority_eV": 0.022}, "free_electrons": {"with_the_dopant": {"fermi_level_above_the_conduction_edge_eV": 1.329, "fermi_level_above_the_valence_edge_eV": 3.426, "absorption_edge's_rise_eV": 1.403, "optical_mass_in_electron_masses": 0.487, "unscreened_plasma_energy_eV": 2.09}, "undoped_in_a_uniform_background": {"gap_change_eV": -0.021, "fermi_level_above_the_conduction_edge_eV": 1.388, "absorption_edge's_rise_eV": 1.361, "optical_mass_in_electron_masses": 0.465, "unscreened_plasma_energy_eV": 2.14}, "undoped_with_rigid_bands": {"fermi_level_above_the_conduction_edge_eV": 1.38, "absorption_edge's_rise_eV": 1.374, "optical_mass_in_electron_masses": 0.467, "optical_mass_by_axis": {"across c": 0.473, "along c": 0.455}, "unscreened_plasma_energy_eV": 2.13, "states_at_the_fermi_level_per_eV_cm3": 2.2e+21}, "rigid_bands'_change_with_spin_orbit_coupling": {"fermi_level's_depth_eV": 0.0, "optical_mass_percent": 0}}, "band_at_the_fermi_surface": {"slope_over_the_undoped_band's": 0.96, "with_only_the_seven_nearest_put_down_to_the_array": 0.96, "with_the_array's_own_slowing": 0.96, "weight_kept_percent": 97, "on_the_dopant_percent": 2.3, "mostly_in_its_shell": "d", "on_the_replaced_atom_when_undoped_percent": 1.1}, "scattering_potential_for_electrons_eV_ang3": 11.0, "impurity_bands_in_the_gap": [{"spin": "majority", "mean_eV": 1.89, "range_eV": [1.69, 2.04], "filled_percent": 100, "on_the_dopant_percent": 78, "on_its_neighbours_percent": 13, "can_hold_electrons": 3}], "dopant's_own_levels": [{"shell": "d", "lies": "in the gap", "spin": "majority", "mean_eV": 1.89, "range_eV": [1.69, 2.04], "filled_percent": 100, "on_the_dopant_percent": 78}, {"shell": "d", "lies": "in the conduction band", "spin": "minority", "mean_eV": 4.79, "range_eV": [4.23, 5.25], "filled_percent": 0, "on_the_dopant_percent": 63}], "energies_looked_at_eV": [-1.1, 5.6]}, "TASK, a meta-GGA made for band gaps": {"k_mesh": "4×4×4, shifted off Γ", "spin": "It was started with a moment, and the array's moments are all parallel. An edge's level is the two spins' mean.", "outcome": "Each dopant gives 1 free electron to the host's conduction band, or 1.5×10²¹ cm⁻³.", "moment_bohr_magnetons": {"cell": 3.04, "in_the_dopant's_sphere": 2.63, "in_its_neighbours'": -0.01}, "undoped_gap_eV": 2.892, "gap_change_eV": 0.038, "conduction_edge": {"shift_eV": -0.061, "weight_kept_percent": 98, "on_the_dopant_percent": 1.3, "minority_spin_over_majority_eV": 0.049}, "valence_edge": {"shift_eV": -0.099, "weight_kept_percent": 84, "on_the_dopant_percent": 0.4, "split_in_the_majority_spin_between": [{"shift_eV": -0.456, "weight_percent": 10}, {"shift_eV": -0.099, "weight_percent": 41}, {"shift_eV": 0.006, "weight_percent": 29}], "minority_spin_over_majority_eV": 0.022}, "free_electrons": {"with_the_dopant": {"fermi_level_above_the_conduction_edge_eV": 1.249, "fermi_level_above_the_valence_edge_eV": 4.179, "absorption_edge's_rise_eV": 1.267, "optical_mass_in_electron_masses": 0.501, "unscreened_plasma_energy_eV": 2.06}, "undoped_in_a_uniform_background": {"gap_change_eV": -0.055, "fermi_level_above_the_conduction_edge_eV": 1.301, "absorption_edge's_rise_eV": 1.237, "optical_mass_in_electron_masses": 0.477, "unscreened_plasma_energy_eV": 2.11}, "undoped_with_rigid_bands": {"fermi_level_above_the_conduction_edge_eV": 1.286, "absorption_edge's_rise_eV": 1.278, "optical_mass_in_electron_masses": 0.483, "optical_mass_by_axis": {"across c": 0.489, "along c": 0.472}, "unscreened_plasma_energy_eV": 2.1, "states_at_the_fermi_level_per_eV_cm3": 2.3e+21}}, "band_at_the_fermi_surface": {"slope_over_the_undoped_band's": 0.96, "with_only_the_seven_nearest_put_down_to_the_array": 0.96, "with_the_array's_own_slowing": 0.95, "weight_kept_percent": 97, "on_the_dopant_percent": 2.1, "mostly_in_its_shell": "d", "on_the_replaced_atom_when_undoped_percent": 0.9}, "scattering_potential_for_electrons_eV_ang3": 13.0, "impurity_bands_in_the_gap": [{"spin": "majority", "mean_eV": 1.94, "range_eV": [1.75, 2.08], "filled_percent": 100, "on_the_dopant_percent": 78, "on_its_neighbours_percent": 13, "can_hold_electrons": 3}], "dopant's_own_levels": [{"shell": "d", "lies": "in the gap", "spin": "majority", "mean_eV": 1.94, "range_eV": [1.75, 2.08], "filled_percent": 100, "on_the_dopant_percent": 78}, {"shell": "d", "lies": "in the conduction band", "spin": "minority", "mean_eV": 5.53, "range_eV": [4.95, 5.98], "filled_percent": 0, "on_the_dopant_percent": 62}, {"shell": "d", "lies": "in the conduction band", "spin": "majority", "mean_eV": 6.0, "range_eV": [5.67, 6.51], "filled_percent": 0, "on_the_dopant_percent": 40}], "energies_looked_at_eV": [-1.1, 6.4]}, "LAK, a meta-GGA made for gaps and bonding": {"k_mesh": "4×4×4, shifted off Γ", "spin": "It was started with a moment, and the array's moments are all parallel. An edge's level is the two spins' mean.", "outcome": "Each dopant gives 1 free electron to the host's conduction band, or 1.5×10²¹ cm⁻³.", "moment_bohr_magnetons": {"cell": 3.02, "in_the_dopant's_sphere": 2.53, "in_its_neighbours'": 0.14}, "undoped_gap_eV": 2.263, "gap_change_eV": 0.094, "conduction_edge": {"shift_eV": 0.002, "weight_kept_percent": 98, "on_the_dopant_percent": 1.7, "minority_spin_over_majority_eV": 0.025}, "valence_edge": {"shift_eV": -0.092, "weight_kept_percent": 84, "on_the_dopant_percent": 0.5, "split_in_the_majority_spin_between": [{"shift_eV": -0.444, "weight_percent": 11}, {"shift_eV": -0.09, "weight_percent": 42}, {"shift_eV": 0.013, "weight_percent": 29}], "minority_spin_over_majority_eV": 0.023}, "free_electrons": {"with_the_dopant": {"fermi_level_above_the_conduction_edge_eV": 1.316, "fermi_level_above_the_valence_edge_eV": 3.673, "absorption_edge's_rise_eV": 1.392, "optical_mass_in_electron_masses": 0.482, "unscreened_plasma_energy_eV": 2.1}, "undoped_in_a_uniform_background": {"gap_change_eV": -0.008, "fermi_level_above_the_conduction_edge_eV": 1.366, "absorption_edge's_rise_eV": 1.351, "optical_mass_in_electron_masses": 0.461, "unscreened_plasma_energy_eV": 2.15}, "undoped_with_rigid_bands": {"fermi_level_above_the_conduction_edge_eV": 1.361, "absorption_edge's_rise_eV": 1.355, "optical_mass_in_electron_masses": 0.463, "optical_mass_by_axis": {"across c": 0.469, "along c": 0.45}, "unscreened_plasma_energy_eV": 2.14, "states_at_the_fermi_level_per_eV_cm3": 2.2e+21}}, "band_at_the_fermi_surface": {"slope_over_the_undoped_band's": 0.96, "with_only_the_seven_nearest_put_down_to_the_array": 0.96, "with_the_array's_own_slowing": 0.96, "weight_kept_percent": 97, "on_the_dopant_percent": 2.0, "mostly_in_its_shell": "d", "on_the_replaced_atom_when_undoped_percent": 1.1}, "scattering_potential_for_electrons_eV_ang3": 10.0, "impurity_bands_in_the_gap": [{"spin": "majority", "mean_eV": 1.77, "range_eV": [1.58, 1.91], "filled_percent": 100, "on_the_dopant_percent": 78, "on_its_neighbours_percent": 13, "can_hold_electrons": 3}], "dopant's_own_levels": [{"shell": "d", "lies": "in the gap", "spin": "majority", "mean_eV": 1.77, "range_eV": [1.58, 1.91], "filled_percent": 100, "on_the_dopant_percent": 78}, {"shell": "d", "lies": "in the conduction band", "spin": "minority", "mean_eV": 5.02, "range_eV": [4.51, 5.36], "filled_percent": 0, "on_the_dopant_percent": 66}], "energies_looked_at_eV": [-1.1, 5.9]}, "agreement": "The methods agree on the number of free carriers. At the undoped lattice the gap narrows in HSE06, and widens in r²SCAN, TASK and LAK. Against the rigid bands', the optical mass changes by no more than 8% in HSE06, r²SCAN, TASK and LAK."}, "run_times": ["PBEsol relaxation of a doped cell in VASP, 18 runs (28 to 56 atoms): 60 to 5,163 s each on 8 vCPUs (AMD EPYC, Intel Xeon).", "r²SCAN relaxation of a doped cell in VASP, 4 runs (28 to 56 atoms): 1,819 to 2,591 s each on 32 vCPUs (AMD EPYC, Intel Xeon).", "r²SCAN relaxation of a doped cell in VASP, 4 runs (28 atoms): 456 to 2,593 s each on 16 vCPUs (AMD EPYC, Intel Xeon).", "r²SCAN stress of the doped cell in VASP (56 atoms): 2,180 s on 32 vCPUs (AMD EPYC).", "r²SCAN stress of the undoped cell in VASP (56 atoms): 788 s on 32 vCPUs (AMD EPYC).", "r²SCAN bands of the doped cell in VASP (56 atoms): 1,870 s on 32 vCPUs (Intel Xeon).", "r²SCAN bands of the undoped cell in VASP (56 atoms): 653 s on 32 vCPUs (AMD EPYC).", "r²SCAN bands of the undoped cell with carriers in a uniform background in VASP (56 atoms): 586 s on 32 vCPUs (Intel Xeon).", "TASK bands of the doped cell in VASP (56 atoms): 1,568 s on 32 vCPUs (Intel Xeon).", "TASK bands of the undoped cell in VASP (56 atoms): 487 s on 32 vCPUs (AMD EPYC).", "TASK bands of the undoped cell with carriers in a uniform background in VASP (56 atoms): 807 s on 32 vCPUs (Intel Xeon).", "LAK bands of the doped cell in VASP (56 atoms): 1,590 s on 32 vCPUs (AMD EPYC).", "LAK bands of the undoped cell in VASP (56 atoms): 460 s on 32 vCPUs (AMD EPYC).", "LAK bands of the undoped cell with carriers in a uniform background in VASP (56 atoms): 578 s on 32 vCPUs (Intel Xeon).", "HSE06 bands of the doped cell in VASP (56 atoms): 9,559 s on 32 vCPUs (Intel Xeon).", "HSE06 bands of the undoped cell in VASP (56 atoms): 4,533 s on 32 vCPUs (AMD EPYC).", "HSE06 bands of the undoped cell with carriers in a uniform background in VASP (56 atoms): 3,535 s on 32 vCPUs (Intel Xeon)."]}